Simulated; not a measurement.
{"formula": "TaAu3", "space_group": "P-6m2", "property": "Bader charges", "method": {"name": "r²SCAN, with Bader's analysis of the density", "program": "our DFT code", "known_error": "In our tests on over 100 crystals, our DFT code's and VASP's mean charges of an element differed by 0.01 e in the median, and by about 0.3 e at most, in perchlorates, where our DFT code's match a calculation with all the electrons."}, "notes": ["Sites are numbered by element in the order of the structure's list, and are given only where an element's atoms differ by 0.05 e or more.", "A Bader charge is not an oxidation state: in a salt it's usually smaller, and in an alloy it also counts how the atoms share the space.", "Our own script averages the atoms' charges, and gives any maximum of the density on a bond between two like atoms of a non-metal or metalloid to those atoms.", "Electrons between the atoms, as in an electride, count as an atom's unless the density has a maximum there.", "The values leave out spin–orbit coupling."], "caution": "The crystal's structure or ground state is in some doubt; see the notes after the results.", "values": {"mean_charges_e": {"Ta": 0.93, "Au": -0.31}, "charges_of_unlike_sites_e": {"Au1": -0.1, "Au2": -0.41}, "mean_basin_volumes_Å3": {"Ta": 15.1, "Au": 18.5}}, "structure": {"cell": {"a": 2.941, "c": 9.42}, "sites": [["Ta", "1a", 0, 0, 0], ["Au", "1b", 0, 0, 0.5], ["Au", "2h", "1/3", "2/3", 0.2419]], "relaxed_in": "r²SCAN", "starting_structure": "a calculated one from the Alexandria database"}, "ground_state": {"method": "r²SCAN", "program": "our DFT code", "energy_above_hull_meV_per_atom": 63, "magnetic_order": "none"}, "notes_on_the_results": {"notes": ["The remaining notes are on the crystal's structure and ground state.", "Another structure of this formula, one from Alexandria in space group P4/mmm, lies 61 meV per atom below the crystal."]}, "run_times": {"this_property": ["Our DFT code, r²SCAN single point with Bader charges (4 atoms, 3,703 k-points): 26 s on 4 vCPUs (Intel Xeon)."]}}